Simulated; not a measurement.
{"formula": "NbPt3Zn2", "space_group": "P4/mmm", "property": "optical response and colour of a metal", "method": {"name": "r²SCAN", "program": "dft", "known_error": "In our tests on 21 metals, its reflectance near 633 nm missed the measured one by 4 percentage points in the median, but by 19 to 28 in copper, TiN and AuAl₂, and in an earlier test by 38 in VN."}, "notes": ["The spectrum is that of independent particles, without local fields or spin–orbit coupling. The free electrons' damping isn't calculated, but taken as 0.1 eV. The transitions between bands are smeared by 0.1 eV, and their lifetimes, which would smooth peaks and dips, are left out.", "A reflectance is a flat surface's at normal incidence, and the colour is that of its mirror reflection in daylight. They and ε are means over polarisations. The film is free-standing and has that mean ε, and the sunlight is AM1.5G. The sphere is far smaller than the wavelength, and a value for a range is a mean over photon energy.", "The lowest plasmon is taken as the first energy at which ε₁ rises through zero with an ε₂ under 2, or under 5 if that zero is sharp. The strongest peak of energy loss can lie far higher. Over 8 eV ε₁ often grazes zero, so the plasmon can be many eV wide, and another zero could have counted. Its energy hasn't been tested against measurement."], "structure": {"cell": {"a": 2.85, "c": 10.956}, "sites": [["Nb", "1a", 0, 0, 0], ["Pt", "1d", 0.5, 0.5, 0.5], ["Pt", "2h", 0.5, 0.5, 0.1798], ["Zn", "2g", 0, 0, 0.3427]], "relaxed_in": "r²SCAN", "starting_structure": "a calculated one from the Alexandria database"}, "values": {"unscreened_plasma_energy_of_free_electrons_eV": 5.82, "polarisation_of_plasmon_and_onset": "none, as they are those of the mean ε", "lowest_plasmon_eV": 19.2, "interband_onset_eV": null, "reflectance_percent": {"450 nm": 58, "550 nm": 59, "633 nm": 63, "650 nm": 63}, "permittivity_at_633_nm": {"ε1": -5.8, "ε2": 23}, "interband_ε2": {"0.5 eV": 37, "0.75 eV": 38, "1 eV": 39, "1.25 eV": 34, "1.5 eV": 30, "2 eV": 22, "3 eV": 11, "5 eV": 9.2}, "plasmonic_quality_−ε1/ε2_at_633_nm": 0.25, "colour_CIELAB": {"L*": 81, "a*": 2, "b*": 2, "C*": 3}, "sunlight_absorbed_by_an_opaque_piece_percent": 37, "daylight_through_a_10_nm_film_percent": 21, "width_of_hyperbolic_range_eV": 0.0, "absorption_of_a_small_sphere_in_water_um2_per_um3": {"400 to 700 nm": 16, "700 to 1350 nm": 4.3}, "mean_interband_ε2_from_800_to_2500_nm": 36}, "ground_state": {"method": "r²SCAN", "program": "dft", "energy_above_hull_meV_per_atom": 11, "magnetic_order": "none"}, "notes_on_the_results": {"notes": ["The free electrons' plasma energy is 5.82 eV (5.8 across c and 5.9 along c). The mean ε₁ first rises through zero at 3.15 eV, but with an ε₂ of 12 that is too damped to count as a plasmon. The lowest zero that is sharp, or has little loss, is the plasmon at 19.20 eV.", "The mean ε₂ of the transitions between bands is already over 1 at 0.3 eV, the lowest energy that is looked at, so no onset is given. A clear window, in which it stays under 1 just above the plasmon, is looked for only where the plasmon lies under 5 eV.", "At 633 nm, by axis, ε is −1.1 + 25i across c and −15 + 18i along c. Depending on the polarisation, it reflects 58% across c and 72% along c, a contrast of 13 points by the unrounded values.", "The absorption of a small sphere of it in water has no strong, clear peak between 0.5 and 5 eV, but rises to 53 μm² per μm³ by 5 eV. The sphere's plasmon needs ε₁ near −3.5 and a small ε₂.", "From 4.27 eV to 5.57 eV, ε₁ is negative for one polarisation and positive for another, and that is the widest of several such stretches. But to count as hyperbolic it has to be larger in size than ε₂ in both, and no such range is 0.05 eV wide. Within that stretch it comes nearest at 4.68 eV, where ε is −1.7 + 9.3i across c and 1.5 + 8.5i along c."]}, "run_times": {"this_property": ["r²SCAN single point with independent-particle optics (6 atoms, 676 k-points, 48 empty bands, k·p interpolation between the k-points): 6.9 min on 4 vCPUs (AMD EPYC)."]}}